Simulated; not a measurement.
{"formula": "Fr2VCl5", "space_group": "P4/mmm", "property": "band gap", "method": {"name": "HSE06, without phonons or spin–orbit coupling, but for the values that name the coupling", "program": "dft", "known_error": "In our tests on 44 magnetic insulators of 3d metals, HSE06 missed the measured gap, mostly an edge of absorption, by 0.7 eV on average, and was usually too wide."}, "notes": ["Whether the gap is direct is judged in the zone of the magnetic cell, which is twice as large as the crystal's primitive cell and folds its bands.", "Excitations within a partly filled d shell can absorb light far below this gap.", "That is with the moments along c, and is only an estimate, since a magnet's band edges may be other states in the two methods.", "The remaining notes are on the crystal's structure and ground state.", "Nearly all the compounds of Fr from which the hull is built are copies of like elements' compounds, so a missing competing phase is likelier than usual.", "r²SCAN+U+rVV10 can choose the wrong magnetic order, or give one to a crystal that really has none."], "structure": {"cell": {"a": 7.366, "c": 4.987}, "sites": [["Fr", "2e", 0, 0.5, 0.5], ["V", "1a", 0, 0, 0], ["Cl", "1b", 0, 0, 0.5], ["Cl", "4j", 0.2273, 0.2273, 0]], "relaxed_in": "r²SCAN+U+rVV10 (U = 1 eV on V)", "starting_structure": "a guess, made by putting other elements into another crystal's structure, with its cell estimated from like compounds, by learned potentials and a fit to DFT's volumes"}, "values": {"band_gap_eV": 3.05, "gap_type": "indirect", "least_direct_gap_eV": 3.14, "band_gap_with_spin_orbit_eV": 3.03, "sizes_of_the_largest_moments_within_atomic_spheres_μB": {"V": 1.76}}, "ground_state": {"method": "r²SCAN+U+rVV10", "program": "dft", "energy_above_hull_meV_per_atom": 20, "band_gap_eV": 1.68, "band_gap_with_spin_orbit_eV": 1.66, "magnetic_order": "antiferromagnetic"}, "notes_on_the_results": {"notes": ["The gap with spin–orbit coupling is HSE06's, less the 0.02 eV that the coupling takes from the gap in r²SCAN+U+rVV10 on this structure."]}, "run_times": {"this_property": ["HSE06 single point with band energies (16 atoms, 2×2×2 k-mesh, bands at 1 k-point, spin-polarised): 15 s on 32 vCPUs (Intel Xeon)."]}}